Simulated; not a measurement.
{"formula": "InZr3F15", "space_group": "R-3c", "property": "phonon spectrum", "method": {"name": "harmonic phonons by finite displacements in r²SCAN", "program": "The DFT code for the forces and phonopy 4.13 for the interpolation, with our own scripts for the force constants and sums", "known_error": "In our tests of r²SCAN on insulators without moments, the highest optical frequency at Γ, without any longitudinal shift, was typically 1.3% from the measured one (91 crystals) and the entropy at 298 K 1.2% (62), with nine in ten within about 6 and 4%, but one soft polar mode was 30% too low."}, "notes": ["The force constants are from frozen waves at 4 distinct wavevectors, on a superlattice that is at least 15 Å across.", "The LO–TO splitting is from Born charges and ε∞ found by perturbation theory with r²SCAN.", "The sums over the modes are given whether or not the crystal survives to each temperature, and leave out anharmonicity and thermal expansion.", "An instability between the calculated wavevectors could be missed, as could a weak one to a uniform strain.", "The Debye temperature is that of a Debye spectrum with the same mean frequency, and can lie far from the usual one, which rests on the sound waves.", "The dispersion's lines are in the reciprocal axes of the conventional cell, and run from Γ up to the wave that doubles the primitive cell. A point with * is interpolated, which is least sure for the lowest branches, and can make a real mode imaginary. At ζ = 0 the longitudinal modes have their shift for that direction. Only the lowest and the highest modes are listed, and … stands for the rest.", "Wavevectors q are in the reciprocal axes of the conventional cell. After ≡ comes the shortest equivalent one.", "The remaining notes are on the crystal's structure and ground state.", "The gap of a halide in r²SCAN is typically 25 to 35% too narrow, by our tests."], "structure": {"cell": {"a": 12.125, "c": 11.135}, "sites": [["In", "6a", 0, 0, 0.25], ["Zr", "18e", 0.4304, 0, 0.25], ["F", "18e", 0.7119, 0, 0.25], ["F", "36f", 0.0513, 0.4753, 0.6236], ["F", "36f", 0.0761, 0.1593, 0.1393]], "relaxed_in": "r²SCAN", "starting_structure": "a calculated one from the Materials Project"}, "values": {"has_imaginary_modes": false, "highest_frequency_cm-1": 642, "optical_frequencies_at_gamma_cm-1": [61, 65, 65, 72, 72, 75, 78, 78, 101, 114, 114, 118, 118, 124, 124, 132, 132, 141, 150, 156, 156, 187, 187, 191, 192, 196, 196, 199, 199, 202, 202, 204, 207, 210, 218, 222, 223, 224, 224, 231, 231, 231, 238, 238, 244, 246, 246, 247, 249, 249, 255, 255, 255, 261, 261, 283, 283, 299, 306, 306, 308, 308, 310, 319, 322, 322, 327, 327, 331, 348, 348, 351, 351, 356, 369, 369, 374, 374, 374, 383, 393, 408, 408, 408, 408, 419, 419, 422, 427, 427, 431, 435, 435, 442, 444, 450, 450, 460, 480, 480, 482, 482, 489, 491, 524, 583, 600, 600, 625, 635, 635], "frequencies_at_zone_boundary_cm-1": {"q = (0, 1/2, 1) ≡ (1/2, 1/2, 0)": [25, 64, 65, 75, 90, 94, 95, 104, 105, 114, 116, 116, 125, 129, 131, 132, 136, 137, 142, 142, 150, 156, 160, 160, 162, 170, 171, 179, 179, 179, 184, 187, 188, 193, 197, 204, 208, 213, 214, 216, 224, 226, 234, 241, 242, 243, 246, 250, 251, 252, 256, 262, 275, 275, 276, 280, 284, 284, 284, 288, 290, 297, 297, 300, 304, 305, 307, 308, 312, 316, 329, 343, 344, 352, 361, 362, 364, 365, 367, 370, 372, 376, 379, 384, 386, 386, 398, 406, 413, 413, 422, 423, 428, 433, 438, 440, 445, 446, 448, 453, 453, 456, 463, 470, 484, 485, 573, 592, 618, 620, 627, 633, 636, 638], "q = (1/2, 0, 1/2)": [48, 48, 63, 63, 71, 71, 81, 81, 91, 91, 101, 101, 114, 114, 128, 128, 133, 133, 146, 146, 156, 156, 160, 160, 172, 172, 181, 181, 186, 186, 194, 194, 198, 198, 207, 207, 213, 213, 221, 221, 226, 226, 231, 231, 235, 235, 238, 238, 250, 250, 256, 256, 260, 260, 264, 264, 286, 286, 288, 288, 294, 294, 296, 296, 303, 303, 322, 322, 327, 327, 336, 336, 349, 349, 356, 356, 366, 366, 376, 376, 379, 379, 384, 384, 388, 388, 401, 401, 416, 416, 425, 425, 430, 430, 440, 440, 441, 441, 447, 447, 463, 463, 481, 481, 486, 486, 573, 573, 616, 616, 623, 623, 632, 632], "q = (0, 0, 3/2) ≡ (0, 1, 1/2)": [78, 78, 99, 99, 99, 99, 109, 109, 120, 120, 120, 120, 133, 133, 133, 133, 140, 140, 149, 149, 149, 149, 158, 158, 164, 164, 164, 164, 180, 180, 187, 187, 187, 187, 189, 189, 208, 208, 208, 208, 235, 235, 235, 235, 241, 241, 255, 255, 265, 265, 265, 265, 276, 276, 276, 276, 279, 279, 283, 283, 290, 290, 290, 290, 302, 302, 318, 318, 318, 318, 331, 331, 346, 346, 346, 346, 347, 347, 376, 376, 380, 380, 380, 380, 394, 394, 409, 409, 409, 409, 429, 429, 429, 429, 442, 442, 442, 442, 445, 445, 458, 458, 458, 458, 469, 469, 591, 591, 629, 629, 629, 629, 640, 640]}, "dispersion_cm-1": {"(ζ, 0, 0)": {"ζ = 0": [0, 0, 0, 61, 65, 65, 71, 72, 75, 78, 78, 101, 114, 114, 118, 118, 124, 124, 132, 135, 141, 150, "…", 600, 600, 625, 632, 635, 635], "ζ = 3/4*": [42, 70, 73, 75, 90, 95, 100, 107, 108, 108, 111, 117, 117, 121, 129, "…", 619, 627, 630, 637, 639], "ζ = 3/2": [25, 64, 65, 75, 90, 94, 95, 104, 105, 114, 116, 116, 125, 129, 131, "…", 620, 627, 633, 636, 638]}, "(ζ, ζ, 0)": {"ζ = 0": [0, 0, 0, 61, 65, 65, 71, 72, 75, 78, 78, 101, 114, 114, 118, 118, 124, 124, 132, 135, 141, 150, "…", 600, 600, 625, 632, 635, 635], "ζ = 1/3*": [29, 49, 67, 80, 81, 85, 89, 90, 101, 106, 107, 109, 113, 117, 125, "…", 619, 622, 628, 638, 639], "ζ = 1/2": [25, 64, 65, 75, 90, 94, 95, 104, 105, 114, 116, 116, 125, 129, 131, "…", 620, 627, 633, 636, 638]}, "(0, 0, ζ)": {"ζ = 0": [0, 0, 0, 61, 65, 65, 71, 71, 75, 78, 78, 101, 114, 114, 118, 118, 124, 124, 132, 132, 144, 150, 156, 156, 187, 187, "…", 583, 600, 600, 625, 632, 635, 635], "ζ = 3/4*": [50, 68, 68, 73, 87, 87, 103, 104, 104, 106, 106, 111, 111, 112, 113, 113, 122, 124, 140, 140, 158, 158, 164, "…", 587, 612, 612, 631, 631, 631, 631], "ζ = 3/2": [78, 78, 99, 99, 99, 99, 109, 109, 120, 120, 120, 120, 133, 133, 133, 133, 140, 140, 149, 149, 149, 149, 158, 158, 164, 164, 164, 164, 180, 180, 187, 187, 187, 187, 189, 189, 208, 208, 208, 208, 235, 235, 235, 235, 241, 241, "…", 458, 458, 458, 458, 469, 469, 591, 591, 629, 629, 629, 629, 640, 640]}}, "density_of_states": {"bin_width_cm-1": 40, "percent_of_modes": [0, 4, 8, 8, 10, 10, 10, 10, 7, 9, 8, 8, 1, 0, 2, 5, 0]}, "mean_frequency_cm-1": 294, "mean_frequency_by_element_cm-1": {"In": 189, "Zr": 252, "F": 310}, "debye_temperature_of_the_mean_frequency_K": 565, "widest_gap_cm-1": 33, "branch_groups": [{"branches": 106, "range_cm-1": [0, 491], "kinetic_energy_percent": {"F": 78, "Zr": 17}}, {"branches": 8, "range_cm-1": [524, 642], "kinetic_energy_percent": {"F": 93}}], "zero_point_energy_meV_per_atom": 54.8, "vibrational_free_energy_meV_per_atom": {"50 K": 55, "100 K": 53, "200 K": 43, "298 K": 24, "600 K": -72, "1000 K": -257}, "vibrational_entropy_J_per_K_mol_atoms": {"50 K": 1.4, "100 K": 5.4, "200 K": 14.5, "298 K": 22.1, "600 K": 37.8, "1000 K": 50.2}, "isochoric_heat_capacity_J_per_K_mol_atoms": {"50 K": 3.1, "100 K": 9.1, "200 K": 17.2, "298 K": 20.7, "600 K": 23.7, "1000 K": 24.5}, "isochoric_specific_heat_at_298_K_J_per_g_K": 0.584, "mean_on_site_force_constant_N_per_m": {"In": 333, "Zr": 415, "F": 132}, "rms_displacement_along_one_axis_at_298_K_Å": {"In": 0.071, "Zr": 0.062, "F": 0.111}, "rms_displacement_along_one_axis_at_0_K_Å": {"In": 0.033, "Zr": 0.032, "F": 0.063}, "rms_displacement_by_axis_at_298_K_Å": {"In": {"c": 0.076, "perpendicular to c": 0.068}, "Zr": {"c": 0.057, "perpendicular to c": 0.064}, "F": {"c": 0.107, "perpendicular to c": 0.113}}}, "ground_state": {"method": "r²SCAN", "program": "dft", "energy_above_hull_meV_per_atom": 0, "magnetic_order": "none"}, "notes_on_the_results": {"notes": ["The optical frequencies at Γ are without the shift of the longitudinal modes, which takes none above the highest.", "The zone's boundary is listed only where a wave doubles the cell. The softest mode there has 68% of its kinetic energy on F, 19% on Zr and 13% on In. F moves furthest."]}, "run_times": {"this_property": ["r²SCAN single point (38 atoms, 24 k-points): 19 s on 4 vCPUs (AMD EPYC).", "r²SCAN single point, 92 runs: from 10 s (38 atoms, 24 k-points) to 36 s (76 atoms, 12 k-points) on 16 vCPUs (AMD EPYC), summing to 32 min.", "r²SCAN DFPT permittivity and Born charges with their ground state (38 atoms, 3×3×3 k-mesh, further k-points of its own for the field's response): 17 s on 16 vCPUs (AMD EPYC).", "phonopy, phonon spectrum and thermal properties from given force constants (38 atoms): 8 s on 4 vCPUs (AMD EPYC).", "phonopy, phonon density of states from given force constants (38 atoms): 2 s on 4 vCPUs (Intel Xeon).", "phonopy, phonon dispersion from given force constants (38 atoms): 2 s on 4 vCPUs (Intel Xeon).", "Together these used 8.8 vCPU-hours."]}}